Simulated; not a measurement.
{"series": "Core levels of the products of the adsorption of SiH4 on bare silicides and aluminides", "what_changes": "the compound", "about": "These values are gathered from the members' own records, and the series may have further members that aren't given here. A pair of members is compared in the methods that have both. The methods disagree on it if two put it in opposite orders, each by more than any stated margin, and it's otherwise too close to tell if one is within that margin. Signs are counted likewise. A percentage is null where the mean size is within the margin. Agreement between methods doesn't show that they're right.", "quantities": [{"quantity": "Si 2p3/2 binding energy from the Fermi level, in eV", "methods_and_checks": ["Plane-wave PAW DFT in VASP 6.6.1, as the difference of total energies with and without a core hole, corrected on a surface for the hole's periodic images. Each functional takes the same structure, which r²SCAN+rVV10 in our DFT code relaxed, mostly from a learned potential's proposal. Each element's binding energies are tied to one measured line, so the functionals' agreement on their size shows little, and it's their changes between members that test them. The runs have a frozen core, and on our test molecules r²SCAN's 2p shifts of Al, Si, P and S were on average 6 to 7% larger than all-electron PySCF's, by up to 0.6 eV, and some metals' were off by as large a share or more. A small shift whose initial- and final-state parts nearly cancel can be off by a larger one. A member with unlike atoms of an element gives the sort that its note names. Unless the quantity names an element, that atom can be of another element from one member to the next, as the one that binds comes first. Outside metals each face has its own zero, its vacuum level, so a change of binding energy between faces includes that of their potentials, and spectra wouldn't show it as it stands. Members can differ in their site and coverage, and their own records have the known errors."], "members": [{"member": "bare CoSi₂(111), ending in a Si–Co–Si trilayer", "note": "2p3/2 of Si in SiH3, bonded to 3 H, and to Co of the surface; its sort is unchecked against measurements", "r²SCAN": 99.12, "RPBE": 99.22, "PBEsol": 99.25}, {"member": "bare NiSi(010), in the setting Pnma, whose b is the shortest axis", "note": "2p3/2 of Si in SiH3, bonded to 3 H, and to 2 Ni and Si of the surface; its sort is unchecked against measurements", "r²SCAN": 100.14, "RPBE": 100.15, "PBEsol": 100.18}, {"member": "bare RuAl(110)", "note": "2p3/2 of Si in SiH2, bonded to 2 H, and to 2 Ru of the surface; its sort is unchecked against measurements", "r²SCAN": 98.72, "RPBE": 98.82, "PBEsol": 98.86}], "agreement": {"margin": 0.1, "all methods": {"on_each_member's_sign": {"agree": 3, "disagree": 0}, "on_each_pair's_order": {"agree": 3, "disagree": 0}}, "RPBE against r²SCAN": {"on_each_member's_sign": {"agree": 3, "disagree": 0}, "on_each_pair's_order": {"agree": 3, "disagree": 0}, "mean_difference": 0.07, "mean_absolute_difference_as_percent_of_the_mean_size": 0.1, "mean_absolute_difference_in_changes_between_members_as_percent_of_their_mean_size": 6.3}, "PBEsol against r²SCAN": {"on_each_member's_sign": {"agree": 3, "disagree": 0}, "on_each_pair's_order": {"agree": 3, "disagree": 0}, "mean_difference": 0.103, "mean_absolute_difference_as_percent_of_the_mean_size": 0.1, "mean_absolute_difference_in_changes_between_members_as_percent_of_their_mean_size": 7.0}}}, {"quantity": "shift from free SiH4's Si bonded to 4 H, in eV", "methods_and_checks": ["Plane-wave PAW DFT in VASP 6.6.1, as the difference of total energies with and without a core hole, corrected on a surface for the hole's periodic images. Each functional takes the same structure, which r²SCAN+rVV10 in our DFT code relaxed, mostly from a learned potential's proposal. Each element's binding energies are tied to one measured line, so the functionals' agreement on their size shows little, and it's their changes between members that test them. The runs have a frozen core, and on our test molecules r²SCAN's 2p shifts of Al, Si, P and S were on average 6 to 7% larger than all-electron PySCF's, by up to 0.6 eV, and some metals' were off by as large a share or more. A small shift whose initial- and final-state parts nearly cancel can be off by a larger one. A member with unlike atoms of an element gives the sort that its note names. Unless the quantity names an element, that atom can be of another element from one member to the next, as the one that binds comes first. Outside metals each face has its own zero, its vacuum level, so a change of binding energy between faces includes that of their potentials, and spectra wouldn't show it as it stands. Members can differ in their site and coverage, and their own records have the known errors."], "members": [{"member": "bare CoSi₂(111), ending in a Si–Co–Si trilayer", "note": "2p3/2 of Si in SiH3, bonded to 3 H, and to Co of the surface; counted from free SiH4's Si bonded to 4 H; its sort is unchecked against measurements", "r²SCAN": -2.69, "RPBE": -2.82, "PBEsol": -2.65}, {"member": "bare NiSi(010), in the setting Pnma, whose b is the shortest axis", "note": "2p3/2 of Si in SiH3, bonded to 3 H, and to 2 Ni and Si of the surface; counted from free SiH4's Si bonded to 4 H; its sort is unchecked against measurements", "r²SCAN": -2.24, "RPBE": -2.42, "PBEsol": -2.19}, {"member": "bare RuAl(110)", "note": "2p3/2 of Si in SiH2, bonded to 2 H, and to 2 Ru of the surface; counted from free SiH4's Si bonded to 4 H; its sort is unchecked against measurements", "r²SCAN": -3.63, "RPBE": -3.7, "PBEsol": -3.44}], "agreement": {"margin": 0.1, "all methods": {"on_each_member's_sign": {"agree": 3, "disagree": 0}, "on_each_pair's_order": {"agree": 3, "disagree": 0}}, "RPBE against r²SCAN": {"on_each_member's_sign": {"agree": 3, "disagree": 0}, "on_each_pair's_order": {"agree": 3, "disagree": 0}, "mean_difference": -0.127, "mean_absolute_difference_as_percent_of_the_mean_size": 4.4, "mean_absolute_difference_in_changes_between_members_as_percent_of_their_mean_size": 7.9}, "PBEsol against r²SCAN": {"on_each_member's_sign": {"agree": 3, "disagree": 0}, "on_each_pair's_order": {"agree": 3, "disagree": 0}, "mean_difference": 0.0933, "mean_absolute_difference_as_percent_of_the_mean_size": 3.3, "mean_absolute_difference_in_changes_between_members_as_percent_of_their_mean_size": 10.8}}}, {"quantity": "shift from the substrate's own line, of a surface atom that the species has changed, in eV", "methods_and_checks": ["Plane-wave PAW DFT in VASP 6.6.1, as the difference of total energies with and without a core hole, corrected on a surface for the hole's periodic images. Each functional takes the same structure, which r²SCAN+rVV10 in our DFT code relaxed, mostly from a learned potential's proposal. Each element's binding energies are tied to one measured line, so the functionals' agreement on their size shows little, and it's their changes between members that test them. The runs have a frozen core, and on our test molecules r²SCAN's 2p shifts of Al, Si, P and S were on average 6 to 7% larger than all-electron PySCF's, by up to 0.6 eV, and some metals' were off by as large a share or more. A small shift whose initial- and final-state parts nearly cancel can be off by a larger one. A member with unlike atoms of an element gives the sort that its note names. Unless the quantity names an element, that atom can be of another element from one member to the next, as the one that binds comes first. Outside metals each face has its own zero, its vacuum level, so a change of binding energy between faces includes that of their potentials, and spectra wouldn't show it as it stands. Members can differ in their site and coverage, and their own records have the known errors."], "members": [{"member": "bare CoSi₂(111), ending in a Si–Co–Si trilayer", "note": "2p3/2 of surface Co bonded to 7 Si, and to Si of the species; its sort is unchecked against measurements", "r²SCAN": 0.0, "RPBE": -0.02, "PBEsol": -0.03}, {"member": "bare NiSi(010), in the setting Pnma, whose b is the shortest axis", "note": "2p3/2 of surface Ni bonded to H and 5 Si, and to Si of the species; its sort is unchecked against measurements", "r²SCAN": -0.56, "RPBE": -0.53, "PBEsol": -0.5}, {"member": "bare RuAl(110)", "note": "3d5/2 of surface Ru bonded to H, 6 Al and 4 Ru, and to Si of the species; its sort is unchecked against measurements", "r²SCAN": 0.27, "RPBE": 0.25, "PBEsol": 0.22}], "agreement": {"margin": 0.1, "all methods": {"on_each_member's_sign": {"agree": 2, "disagree": 0, "too_close_to_tell": 1}, "on_each_pair's_order": {"agree": 3, "disagree": 0}}, "RPBE against r²SCAN": {"on_each_member's_sign": {"agree": 2, "disagree": 0, "too_close_to_tell": 1}, "on_each_pair's_order": {"agree": 3, "disagree": 0}, "mean_difference": -0.00333, "mean_absolute_difference_as_percent_of_the_mean_size": 8.4, "mean_absolute_difference_in_changes_between_members_as_percent_of_their_mean_size": 6.0}, "PBEsol against r²SCAN": {"on_each_member's_sign": {"agree": 2, "disagree": 0, "too_close_to_tell": 1}, "on_each_pair's_order": {"agree": 3, "disagree": 0}, "mean_difference": -0.00667, "mean_absolute_difference_as_percent_of_the_mean_size": 16.9, "mean_absolute_difference_in_changes_between_members_as_percent_of_their_mean_size": 13.3}}}]}